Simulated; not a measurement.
{"formula": "Gd2O2S", "space_group": "P-3m1", "property": "magnetic ground state among collinear orders", "method": {"name": "r²SCAN", "program": "dft", "known_error": "On compounds whose moments are Gd's in our tests, it told rightly whether a magnet has a net moment or is an antiferromagnet in 74 of 88, and gave a net moment to 14 of the 68 antiferromagnets. Its competing phases and elements may have used one too. Put on one zero, their energies agreed within 0.13 meV per atom in nine of ten, but about one magnetic run in fifty ended in another state."}, "notes": ["The moments are spins alone, and a site's is that within a sphere whose radius is about 0.4 of its atom's shortest bond.", "The gap in r²SCAN is typically 20 to 30% too narrow, by our tests."], "caution": "Some of these results are doubtful; see the notes after them.", "values": {"magnetic_order": "antiferromagnetic", "kind_of_order_is_decided_in_this_method": true, "net_moment_μB_per_formula_unit": 0.0, "site_moments_μB": {"Gd": [6.86, -6.86]}, "list_of_orders": [{"order": "the ground state's order (spins opposed in 2/3 of the Gd–Gd pairs at 3.67 Å, 1/3 at 4.37 Å and all at 5.82 Å)", "energy_meV_per_magnetic_atom": -5.8}, {"order": "spins opposed in 1/3 of the Gd–Gd pairs at 3.67 Å, 1/3 at 4.37 Å and all at 5.82 Å", "energy_meV_per_magnetic_atom": -5.0}, {"order": "spins opposed in all of the Gd–Gd pairs at 3.67 Å, all at 4.37 Å and all at 5.82 Å", "energy_meV_per_magnetic_atom": -4.9}, {"order": "spins opposed in 2/3 of the Gd–Gd pairs at 3.67 Å, 2/3 at 4.37 Å and none at 5.82 Å", "energy_meV_per_magnetic_atom": -4.8}, {"order": "parallel spins", "energy_meV_per_magnetic_atom": 0}]}, "structure": {"cell": {"a": 3.854, "c": 6.67}, "sites": [["Gd", "2d", "1/3", "2/3", 0.2816], ["O", "2d", "1/3", "2/3", 0.6288], ["S", "1a", 0, 0, 0]], "relaxed_in": "r²SCAN", "starting_structure": "a measured one from the Crystallography Open Database"}, "measured": ["The measured magnetic order is antiferromagnetic, by magnetisation, on a polycrystal, at low temperature (Matsumoto et al., Journal of Physics: Conference Series, 2017).", "A real order can be non-collinear, or repeat over a longer distance than any of the few arrangements that are calculated."], "ground_state": {"method": "r²SCAN", "program": "dft", "energy_above_hull_meV_per_atom": 0}, "notes_on_the_results": {"notes": ["By their coarse meshes of k-points, the list's energies can be several meV off.", "Spins are opposed in 2/3 of the Gd–Gd pairs at 3.67 Å and in 2/3 at 3.85 Å. The pairs that S bridges at over 140° are Gd–S–Gd at 5.82 Å (180°), all opposed.", "This is the lowest state found from eight collinear starts. The list's distances and energies, per Gd, are from rougher runs with fewer k-points, on the structure relaxed from parallel spins. With the full k-points, and relaxed only where that promised a gain, this state lies 5.8 meV per Gd below parallel spins. Relaxing this order promised next to no gain, so its structure is the one to which the parallel start relaxed. The list leaves out further states, from −4.1 up."]}}